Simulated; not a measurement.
{"formula": "Ge2AsTe4", "space_group": "C2/m", "property": "optical response and colour of a metal", "method": {"name": "r²SCAN+rVV10", "program": "dft", "known_error": "In our tests on 21 metals, its reflectance near 633 nm missed the measured one by 4 percentage points in the median, but by 19 to 28 in copper, TiN and AuAl₂, and in an earlier test by 38 in VN."}, "notes": ["The spectrum is that of independent particles, without local fields or spin–orbit coupling. The free electrons' damping isn't calculated, but taken as 0.1 eV. The transitions between bands are smeared by 0.1 eV, and their lifetimes, which would smooth peaks and dips, are left out.", "A reflectance is a flat surface's at normal incidence, and the colour is that of its mirror reflection in daylight. They and ε are means over polarisations. The film is free-standing and has that mean ε, and the sunlight is AM1.5G. The sphere is far smaller than the wavelength, and a value for a range is a mean over photon energy.", "The lowest plasmon is taken as the first energy at which ε₁ rises through zero with an ε₂ under 2, or under 5 if that zero is sharp. The strongest peak of energy loss can lie far higher. Over 8 eV ε₁ often grazes zero, so the plasmon can be many eV wide, and another zero could have counted. Its energy hasn't been tested against measurement."], "structure": {"cell": {"a": 15.563, "b": 3.984, "c": 7.045, "beta": 116.33}, "sites": [["Ge", "4i", 0.2548, 0, 0.2811], ["As", "2a", 0, 0, 0], ["Te", "4i", 0.1231, 0, 0.4567], ["Te", "4i", 0.3758, 0, 0.0424]], "relaxed_in": "r²SCAN+rVV10", "starting_structure": "a calculated one from the Alexandria database"}, "values": {"unscreened_plasma_energy_of_free_electrons_eV": 3.37, "least_unscreened_plasma_energy_over_polarisations_eV": 2.96, "polarisation_of_plasmon_and_onset": "in the direction in which the crystal conducts best", "lowest_plasmon_eV": 17.05, "interband_onset_eV": null, "reflectance_percent": {"450 nm": 61, "550 nm": 63, "633 nm": 62, "650 nm": 61}, "permittivity_at_633_nm": {"ε1": 6.6, "ε2": 37}, "interband_ε2": {"0.5 eV": 22, "0.75 eV": 26, "1 eV": 30, "1.25 eV": 31, "1.5 eV": 32, "2 eV": 37, "3 eV": 16, "5 eV": 8.1}, "colour_CIELAB": {"L*": 84, "a*": -2, "b*": 2, "C*": 2}, "sunlight_absorbed_by_an_opaque_piece_percent": 41, "daylight_through_a_10_nm_film_percent": 13, "width_of_hyperbolic_range_eV": 0.0, "absorption_of_a_small_sphere_in_water_um2_per_um3": {"400 to 700 nm": 11, "700 to 1350 nm": 3.1}, "mean_interband_ε2_from_800_to_2500_nm": 29}, "ground_state": {"method": "r²SCAN+rVV10", "program": "dft", "energy_above_hull_meV_per_atom": 81, "magnetic_order": "none"}, "notes_on_the_results": {"notes": ["The free electrons' plasma energy is 3.37 eV (3.8 nearly perpendicular to the bc plane, 3.4 along b and 3.0 at 10° from c). The plasmon is given for light polarised in the direction in which the crystal conducts best. That polarisation's ε₁ first rises through zero at 0.61 eV, but with an ε₂ of 27 that is too damped to count as a plasmon. The lowest zero that is sharp, or has little loss, is the plasmon at 17.05 eV.", "Up to 8 eV, the mean ε₂ of the transitions between bands has a local peak of 37 at 2.0 eV. For light polarised in the direction in which the crystal conducts best, the ε₂ of the transitions between bands is already over 1 at 0.3 eV, the lowest energy that is looked at, so no onset is given. A clear window, in which it stays under 1 just above the plasmon, is looked for only where the plasmon lies under 5 eV.", "At 633 nm, by axis, ε is −6.1 + 34i along b, 7.9 + 47i at 57° from a and 18 + 30i at 31° from c. Depending on the polarisation, the reflectance runs from 56 to 65%, a contrast of 9 points.", "The absorption of a small sphere of it in water has no strong, clear peak between 0.5 and 5 eV, but rises to 63 μm² per μm³ by 5 eV. The sphere's plasmon needs ε₁ near −3.5 and a small ε₂.", "From 1.81 eV to 2.50 eV, ε₁ is negative for one polarisation and positive for another, and that is the widest of several such stretches. But to count as hyperbolic it has to be larger in size than ε₂ in both, and no such range is 0.05 eV wide. Within that stretch it comes nearest at 2.15 eV, where ε is −9.1 + 25i along b and 12 + 34i at 27° from a."]}, "run_times": {"this_property": ["r²SCAN+rVV10 single point with independent-particle optics (7 atoms, 288 k-points, 54 empty bands): 32 min on 4 vCPUs (AMD EPYC)."]}}